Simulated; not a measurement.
{"formula": "Sr2Ir(OH)8", "space_group": "P2_1/c", "property": "band gap and magnetic moments under pressure", "method": {"name": "r²SCAN, from cells of slightly less and more volume with the shape and atoms relaxed, at 0 K", "program": "dft", "known_error": "In our tests of r²SCAN on nine mostly stiff crystals without moments, the gap's dE/d ln V was on average 1.0 eV from the measured one and its dE/dP 7 meV per GPa, though a soft crystal's error per GPa can be many times that, and those tests say nothing of a magnet's slopes."}, "notes": ["The slopes leave out spin–orbit coupling, which can change them.", "The remaining notes are on the crystal's structure and ground state.", "The magnetic orders were compared without spin–orbit coupling, which is strong on Ir, and can change which is lowest.", "r²SCAN can choose the wrong magnetic order, or give one to a crystal that really has none."], "caution": "Some of these results are doubtful; see the notes after them.", "structure": {"cell": {"a": 5.966, "b": 11.012, "c": 5.955, "beta": 112.73}, "sites": [["Sr", "4e", 0.2768, 0.1263, 0.6065], ["Ir", "2a", 0, 0, 0], ["O", "4e", 0.0224, 0.1695, 0.8758], ["O", "4e", 0.1144, 0.5629, 0.2495], ["O", "4e", 0.3485, 0.0272, 0.2324], ["O", "4e", 0.4388, 0.7299, 0.4715], ["H", "4e", 0.1393, 0.695, 0.734], ["H", "4e", 0.2395, 0.6259, 0.3346], ["H", "4e", 0.3611, 0.7406, 0.0761], ["H", "4e", 0.411, 0.0912, 0.1607]], "relaxed_in": "r²SCAN", "starting_structure": "a measured one from the Crystallography Open Database"}, "values": {"gap_slope_with_pressure_meV_per_GPa": -7.2, "gap_slope_with_log_volume_eV": 0.43, "least_direct_gap_slope_with_log_volume_eV": 0.19, "log_moment_slope_with_log_volume": 0.02, "hydrostatic_bulk_modulus_GPa": 59.9}, "ground_state": {"method": "r²SCAN", "program": "dft", "energy_above_hull_meV_per_atom": 0, "band_gap_eV": 0.75, "band_gap_with_spin_orbit_eV": 0.74, "magnetic_order": "ferromagnetic", "kind_of_order_is_decided_in_this_method": false}, "notes_on_the_results": {"notes": ["With 2% less and more volume (steps of 0.02 in ln V), and the shape and atoms relaxed, in the same magnetic order, the pressure changes by +1.27 and −1.13 GPa, which is a bulk modulus of 59.9 GPa. Each 1% of volume changes a by 0.34%, b by 0.33% and c by 0.38%, and the angles too.", "The r²SCAN gap changes by −8 meV when squeezed and by +9 meV when stretched, so dE/d ln V is 0.43 eV and dE/dP is −7.2 meV per GPa.", "The least direct gap changes by −4 meV when squeezed and by +4 meV when stretched, so its dE/d ln V is 0.19 eV and its dE/dP is −3.2 meV per GPa.", "The integral of the spin density's size, which is 0.06 μB per atom, changes by −0.04% when squeezed and by +0.04% when stretched, so d ln m/d ln V is 0.02. The net moment doesn't change.", "A slope of under 1 eV in the volume is within the method's error, so even its sign is unsure.", "The remaining notes are on the crystal's structure and ground state.", "The magnetic order is undecided, since the lowest states are too close to rank with confidence.", "The gap depends on the order: in r²SCAN and on the same k-points, another state, with opposed spins and no net moment, has a gap that is 0.06 eV wider.", "Without a U, the gap in r²SCAN of a compound with moments on an open d shell can be several times too narrow."]}, "run_times": {"this_property": ["r²SCAN relaxation in a fixed cell, 9 runs (38 atoms, 126 k-points, spin-polarised): from 35 s (2 steps) to 71 s (6 steps) on 16 vCPUs (AMD EPYC), summing to 8.0 min.", "r²SCAN single point with band energies, 3 runs (38 atoms, 126 k-points, spin-polarised): from 28 s (bands at 38 k-points) to 39 s (bands at 52 k-points) on 16 vCPUs, summing to 1.7 min.", "Together these used 2.6 vCPU-hours."]}}